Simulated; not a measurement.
{"formula": "Ag2CdSiTeS3", "space_group": "Cm", "property": "piezoelectric response", "method": {"name": "r²SCAN, from the Berry phases and stresses of strained cells, the Born charges and the vibrations at Γ, at 0 K", "program": "dft", "known_error": "In our tests of r²SCAN on three crystals like wurtzite, d₃₃ was 2 to 20% from the measured one, and a soft crystal's coefficients, or those whose electrons' and atoms' parts largely cancel, can be much further off."}, "notes": ["The coefficients are the independent ones of one domain, in Voigt's notation, with x along a and y in the plane of a and b. e is for a held strain, and d for a free crystal.", "The values leave out spin–orbit coupling.", "The remaining notes are on the crystal's structure and ground state.", "r²SCAN puts Cu's and Ag's filled d levels too high, so such a compound's gap is typically 0.6 to 1.1 eV too narrow, and can close."], "values": {"largest_longitudinal_e_C_per_m2": 0.3, "largest_longitudinal_d_pC_per_N": 8.3, "largest_shear_d_pC_per_N": 16.8, "size_of_hydrostatic_d_pC_per_N": 1.0, "largest_longitudinal_g_mV_m_per_N": 94.2, "largest_thickness_coupling_k2_percent": 1.2, "largest_shear_thickness_coupling_k2_percent": 5.0, "largest_clamped_film_e31f_C_per_m2": 0.36, "largest_harvesting_figure_GPa": 1.5, "e_C_per_m2": {"e11": 0.01, "e12": 0.07, "e13": 0.0, "e15": 0.29, "e24": -0.26, "e26": -0.01, "e31": 0.2, "e32": -0.24, "e33": -0.04, "e35": -0.01}, "d_pC_per_N": {"d11": 0.4, "d12": 1.7, "d13": -1.8, "d15": 16.6, "d24": -11.6, "d26": -1.7, "d31": 4.2, "d32": -4.8, "d33": -0.3, "d35": -0.3}, "elastic_constants_GPa": {"C11": 87.6, "C12": 32.3, "C13": 45.8, "C22": 74.6, "C23": 43.3, "C33": 67.1, "C44": 22.4, "C55": 17.3, "C66": 10.0, "C15": 0.3, "C25": 0.5, "C35": 2.1, "C46": -0.7}}, "structure": {"cell": {"a": 8.236, "b": 7.94, "c": 7.135, "beta": 123.92}, "sites": [["Ag", "4b", 0, 0.2085, 0], ["Cd", "2a", 0.4714, 0, 0.4702], ["Si", "2a", 0.9532, 0, 0.4617], ["Te", "2a", 0.3198, 0, 0.7367], ["S", "2a", 0.8454, 0, 0.6725], ["S", "4b", 0.3625, 0.2832, 0.2453]], "relaxed_in": "r²SCAN", "starting_structure": "a calculated one from the Open Quantum Materials Database"}, "ground_state": {"method": "r²SCAN", "program": "dft", "energy_above_hull_meV_per_atom": 72, "magnetic_order": "none"}, "notes_on_the_results": {"notes": ["The longitudinal e is largest in size along (x, y, z) = (0.00, 0.81, 0.59), at −0.30 C/m². Of that, +0.67 comes from the electrons with the atoms held, and −0.97 from the atoms' shifts.", "A plate's most nearly longitudinal thickness vibration has a coupling k² of up to 1.2%, with the plate's normal along (x, y, z) = (−0.03, 0.80, 0.60). Along it, the static permittivity with the cell held is 10.0, and the stiffness against stretching is 80 GPa. A shear thickness vibration's k² is up to 5.0%, with the normal along (x, y, z) = (−1.00, 0.00, 0.03). Its motion is along (x, y, z) = (0.03, 0.00, 1.00), with an e of 0.29 C/m² in size and a stiffness at zero field of 17.2 GPa. The static permittivity along that normal is 10.2.", "In a film that its substrate holds in the plane, the transverse coefficient e₃₁,f, which is the charge on its faces for a stretch in the plane, is up to 0.36 C/m² in size, with the film's normal along (x, y, z) = (−0.82, 0.00, 0.57). With that normal, e₃₁,f is −0.36 C/m² for a stretch along (x, y, z) = (0.57, 0.00, 0.82), against −0.34 for one across that. Of the −0.36, +0.70 comes from the electrons with the atoms held, and −1.06 from the atoms' shifts, to which the vibration at 144 cm⁻¹ (47% Cd and 37% Te, by kinetic energy) gives −0.54. The harvesting figure e₃₁,f²/ε is up to 1.5 GPa, with the normal along (x, y, z) = (−0.81, 0.00, 0.58), where the film's relative permittivity is 9.7.", "In size, the largest longitudinal d is 8.3 pC/N, along (x, y, z) = (−0.80, 0.00, 0.60). The largest voltage coefficient g of a plate with electrodes on its faces, which is d over the free crystal's permittivity, both along its normal, is 94.2 mV m/N, along (x, y, z) = (−0.78, 0.00, 0.62). The largest shear coefficient of any cut is 16.8 pC/N in size, with the field along (x, y, z) = (−1.00, 0.00, 0.05), and the shear in a plane that contains the field. The hydrostatic coefficient, which is the polarisation that an equal pressure on all sides gives, is 1.0 pC/N in size."]}, "run_times": {"this_property": ["r²SCAN DFPT Γ-point phonons, permittivity and Born charges with their ground state (8 atoms, 128 k-points, 432-point k-mesh for the density and further k-points of its own for the field's response): 7 s on one H100 GPU.", "r²SCAN single point with Berry-phase polarisation, 5 runs (8 atoms, 6×6×6 k-mesh): 56 to 78 s each on 4 vCPUs (AMD EPYC), summing to 5.3 min.", "r²SCAN single point with Berry-phase polarisation, 4 runs (8 atoms, 6×6×6 k-mesh): 31 to 32 s each on 16 vCPUs (AMD EPYC), summing to 2.1 min.", "Together these used 55 vCPU-minutes and 7 s of an H100."]}}